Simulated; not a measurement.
{"formula": "ScMn2BC", "space_group": "Cmcm", "property": "surface energy and work function", "of": {"face": "(0 0 1)", "terminations": ["ScB, with Mn at 1.23 Å beneath it as cut", "Mn, with C at 0.41 Å beneath it as cut"]}, "method": {"name": "r²SCAN on a slab", "program": "dft", "known_error": "In our r²SCAN tests on four faces of Fe and Ni, work functions were 0.25 to 1.0 eV too low, and Fe's mean surface energy matched measurement; other magnets' are untested."}, "notes": ["Those differ slightly, which adds to the error of any difference between the runs, and can by itself fail a check.", "The slab was started in the crystal's magnetic order, and no other was tried at the face.", "The surface stress is rough: in our test on one face of a metal, it went from 0.8 to 1.9 N/m with the mesh and the thickness.", "The moments are sizes, for each element's outermost atoms, however deep those lie. Each is within a sphere whose radius is about 0.4 of its atom's shortest bond, so a change in that bond at the face changes the value by that alone.", "The cut breaks 30.2 Sc–Mn (2.96 to 3.10 Å), 18.1 Mn–B (2.14 to 2.23 Å), 12.1 Sc–C (2.36 Å), 6.0 Mn–Mn (2.46 Å) and 6.0 Sc–Sc (3.39 Å) bonds per nm², for the two new faces together.", "The slab's two sides differ, so its energy and stress are their means, and any pair of numbers is in the order of the terminations.", "The slab is bare and stoichiometric. A learned potential (PET-OMat) chose its cut and starting positions, from which r²SCAN relaxed it, with its middle held. A reconstruction may have been missed, and no other thickness was tried.", "The remaining notes are on the crystal's structure and ground state.", "r²SCAN can give a metal moments that are too large, or that the real one lacks, and can choose the wrong order."], "caution": "The crystal's structure or ground state is in some doubt; see the notes after the results.", "structure": {"cell": {"a": 3.287, "b": 10.073, "c": 6.575}, "sites": [["Sc", "4c", 0, 0.4586, 0.25], ["Mn", "8f", 0, 0.1764, 0.0627], ["B", "4c", 0, 0.7373, 0.25], ["C", "4a", 0, 0, 0]], "relaxed_in": "r²SCAN", "starting_structure": "a calculated one from the Alexandria database", "slab": {"atoms": 20, "thickness_A": 13.1, "surface_cell": {"a": 3.29, "b": 5.3, "gamma": 71.9}}}, "values": {"mean_surface_energy_J_per_m2": 2.8, "work_function_eV": [3.18, 4.18], "mean_tensile_surface_stress_averaged_over_directions_N_per_m": -0.2, "outer_atoms_move_out_from_slab_middle_A": [{"Sc": -0.17, "B": -0.24}, {"Mn": 0.01}], "moment_within_spheres_of_topmost_atoms_μB": [{"Mn": 1.34}, {"Mn": 2.85}], "their_moment_within_spheres_in_the_crystal_μB": [{"Mn": 1.55}, {"Mn": 1.55}]}, "ground_state": {"method": "r²SCAN", "program": "dft", "energy_above_hull_meV_per_atom": 43, "magnetic_order": "antiferromagnetic", "kind_of_order_is_decided_in_this_method": false}, "notes_on_the_results": {"notes": ["Another cut of this face gives 2.8 J/m².", "The remaining notes are on the crystal's structure and ground state.", "The magnetic order is undecided, since the lowest states are too close to rank with confidence."]}, "run_times": {"this_property": ["The learned potential PET-OMat, first guess at the structure, which DFT may not use (10 atoms): 8 s on 4 vCPUs (Intel Xeon).", "The learned potential PET-OMat, screening and relaxations of candidate slabs, 3 runs (at most 96 atoms): from 42 s (1 face) to 3.6 min (14 faces) on 16 vCPUs, summing to 5.7 min.", "r²SCAN relaxation in a fixed cell (50 atoms, 28 k-points, spin-polarised, cell with vacuum, 7 steps): 5.3 min on 16 vCPUs (AMD EPYC).", "r²SCAN single point, 3 runs (spin-polarised): from 66 s (10 atoms, 2,160 k-points) to 4.8 min (50 atoms, 66 k-points, cell with vacuum) on 16 vCPUs, summing to 7.1 min.", "r²SCAN relaxation in a fixed cell, 2 runs (spin-polarised, cell with vacuum): 97 s (20 atoms, 121 k-points, 6 steps) and 3.1 min (70 atoms, 24 k-points, 5 steps) on 16 vCPUs (Intel Xeon).", "r²SCAN single point, 5 runs (spin-polarised): from 92 s (10 atoms, 2,890 k-points) to 5.5 min (40 atoms, 99 k-points, cell with vacuum) on 16 vCPUs (Intel Xeon), summing to 16 min.", "r²SCAN relaxation in a fixed cell (40 atoms, 42 k-points, spin-polarised, cell with vacuum, 6 steps): 75 min on 16 vCPUs (Intel Xeon).", "Together these used 30 vCPU-hours.", "These runs were for 4 cuts of its faces together."]}}